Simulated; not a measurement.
{"material": "amorphous SiO₂/largely crystalline HfO₂ with an oxide layer of Rb", "family": "dipole layers between amorphous silica and largely crystalline hafnia", "design": {"dopant": "Rb", "codopant": null, "share": 50}, "added_cations_1e14_per_cm2": {"Rb": 7.26}, "method": "Learned potentials made this structure. NEP89 quenched the two films, and PET-MAD relaxed them, and then, with every mass set to 25 u, melted the middle of the stack at 5000 K, held it at 3200 K for 4.5 ps, cooled it to 1400 K in 9 ps and then to 100 K, and relaxed it. r²SCAN at 500 eV (PAW, Γ point, dipole correction) then relaxed it for up to 12 steps, towards 0.12 eV/Å. Atoms tagged 0 stayed where the potentials put them, and those tagged 2 moved as one body. The undoped stacks' and crystalline oxides' values were calculated beforehand in the DFT code, with the same PAW files. A threshold shift is the vacuum step of a blank, which is the same stack with a layer of HfO₂, less this stack's.", "check_against_measurements": "This method missed its check: for six elements, differences between mean shifts were 0.32 V off, where 0.25 was allowed and predicting no change gives 0.44. That supports a large change's direction, and not its size. The other quantities are unchecked. No measured shift was compared for Rb.", "limits": "There is no silicon channel, gate metal or fixed charge, and the layer was put at the interface by hand. The potentials have no explicit long-range electrostatics. PET-MAD's energies favour large dipoles more than r²SCAN's do, so it probably exaggerates differences between layers. The slab's free faces can set its gap. The melt's height is fixed by an assumed volume for each oxide, which the added thickness mostly repeats.", "note": "This is one small glass. Its step scatters from glass to glass by 0.6 to 1.2 V, depending on the layer, so only the mean of many is a prediction. A state's shares are as the DFT code divides it among the atoms, and another division would give other shares.", "zero_of_the_shifts": "The blank only adds HfO₂ to HfO₂, which should shift nothing, yet its vacuum step lies 0.26 ± 0.05 V from that of the stack with no layer, for an unknown cause. So the zero of these shifts is unsure by about that much, and those from the blank were mostly more negative than the measured ones.", "threshold_shift_of_all_cells_V": {"mean": -2.166, "standard_error": 0.126, "cells": 112, "mean_from_the_stack_with_no_layer": -1.906}, "r2SCAN": {"vacuum_step_hafnia_less_silica_eV": -0.335, "slab_gap_eV": 3.626, "highest_filled_state_shares": {"O": 0.92, "Si": 0.01, "Hf": 0.05, "Rb": 0.02}, "lowest_empty_state_shares": {"O": 0.51, "Si": 0.07, "Hf": 0.06, "Rb": 0.36}, "threshold_shift_V": -0.719, "largest_force_left_eV_per_angstrom": 0.258, "dopants": {"Rb": {"effective_coordination_number": 4.85, "oxygen_bond_angstrom": 2.855, "share_of_its_oxygens_on_Si": 0.62, "share_of_its_oxygens_on_Hf": 0.46}}, "Si_O_Si_bridges": 44, "oxygens_on_one_Si": 8, "O_O_bonds": 0}, "structure_from_the_learned_potentials": {"cell_angstrom": [10.5, 10.5, 30.0], "elements": "O Si O O O Si Si Si Si O O Si O O Si O O Si O O O Si O O O O O Si Si Si O O O O O Si O Si O Si O O O Si Si O O O Si Si O O Si O Si O O O O O O Si O O Si O O O O O O Si Hf O O Hf O Hf O Hf O O Hf O Hf O O O O O Hf Hf Hf O O Hf O O O Hf O Hf O Hf O O O O Hf Hf Hf Hf O Hf O O O Hf O O O O O Hf O Hf O O O O Hf O O O O Hf O O O O O Hf O O O O Rb Rb Rb O O Rb Rb Rb Rb Rb", "tags": "000101101000011110101101111000110100010111000001100111101000011001010111222211211122221111112221221122221111221112222112212122111112211121222211111111111111", "positions_angstrom": [[9.705, 2.914, 5.54], [5.353, 4.503, 6.95], [2.316, 9.972, 6.064], [5.938, 3.641, 10.903], [0.91, 6.389, 7.88], [9.434, 6.071, 12.229], [5.217, 7.39, 17.147], [0.956, 6.766, 6.281], [1.952, 6.103, 11.437], [6.154, 0.969, 8.146], [7.594, 1.298, 5.978], [10.492, 2.656, 8.69], [0.578, 3.699, 7.594], [7.309, 8.634, 10.099], [4.694, 2.622, 11.239], [1.709, 7.35, 10.313], [1.601, 0.094, 10.901], [9.18, 1.547, 6.316], [5.348, 10.149, 10.378], [6.654, 5.392, 6.571], [3.417, 3.323, 12.015], [1.105, 1.021, 12.178], [1.204, 1.643, 9.068], [10.208, 0.257, 12.662], [8.972, 6.688, 10.775], [6.756, 7.692, 16.539], [8.813, 6.695, 13.532], [7.882, 5.614, 7.576], [3.874, 9.891, 6.601], [2.011, 6.292, 9.066], [0.544, 5.936, 12.235], [6.444, 6.15, 10.313], [5.508, 2.968, 6.433], [3.601, 2.758, 14.808], [10.183, 0.298, 5.967], [0.75, 9.684, 6.53], [4.953, 0.424, 5.898], [7.708, 7.126, 9.865], [9.308, 1.839, 7.915], [3.542, 2.291, 13.326], [9.695, 0.072, 10.092], [2.102, 5.031, 10.098], [0.666, 5.363, 5.458], [6.073, 1.426, 6.58], [3.725, 6.947, 6.763], [9.153, 5.271, 6.732], [5.13, 4.514, 8.572], [0.601, 2.568, 12.005], [9.699, 3.218, 11.444], [10.303, 4.247, 6.273], [4.221, 5.457, 6.306], [9.962, 3.545, 9.906], [0.728, 0.135, 9.488], [7.652, 10.287, 11.925], [6.291, 4.661, 9.684], [3.804, 10.355, 8.165], [8.605, 2.038, 11.55], [2.442, 7.147, 5.827], [4.506, 8.368, 6.526], [0.769, 9.697, 8.163], [0.193, 8.203, 6.064], [6.458, 9.345, 11.275], [5.879, 8.528, 12.466], [7.91, 7.113, 8.227], [4.909, 0.551, 9.115], [3.109, 6.318, 12.444], [7.689, 4.542, 8.798], [4.31, 1.874, 9.861], [3.37, 6.848, 8.36], [2.329, 1.093, 13.224], [9.036, 4.436, 12.248], [9.011, 0.478, 11.51], [0.932, 6.532, 24.104], [0.923, 2.529, 22.536], [0.931, 5.055, 22.72], [4.43, 1.278, 24.116], [7.866, 8.694, 18.999], [2.475, 10.262, 18.82], [2.681, 5.381, 24.536], [9.591, 4.828, 18.982], [4.745, 3.4, 18.831], [7.82, 6.146, 18.853], [6.179, 3.941, 23.01], [6.182, 0.129, 24.542], [0.928, 1.274, 24.116], [7.928, 10.308, 22.722], [6.176, 1.154, 20.721], [2.667, 3.579, 20.922], [9.622, 8.922, 20.859], [2.575, 1.196, 20.334], [6.181, 4.752, 19.181], [4.313, 2.267, 20.387], [7.93, 6.53, 24.106], [4.426, 7.778, 22.528], [0.93, 10.31, 22.714], [8.529, 7.554, 17.406], [2.678, 2.571, 24.49], [7.925, 2.531, 22.53], [9.676, 1.192, 20.596], [9.674, 10.14, 19.13], [6.182, 7.821, 24.484], [7.929, 1.279, 24.114], [4.431, 10.306, 22.727], [2.68, 3.939, 23.014], [7.91, 3.601, 18.784], [2.818, 8.939, 20.812], [0.732, 0.891, 18.698], [6.015, 6.331, 20.555], [6.179, 9.192, 23.012], [9.679, 9.195, 23.0], [6.213, 10.178, 19.363], [0.933, 2.438, 20.307], [7.876, 0.738, 18.832], [4.43, 6.525, 24.111], [2.673, 7.824, 24.481], [9.672, 2.575, 24.492], [7.925, 7.78, 22.521], [1.094, 7.564, 20.448], [0.656, 3.656, 18.685], [9.681, 5.386, 24.534], [4.429, 5.054, 22.721], [9.894, 6.431, 20.231], [9.68, 7.826, 24.471], [4.356, 7.514, 20.409], [4.426, 2.527, 22.531], [2.678, 9.192, 23.006], [4.976, 8.363, 18.558], [9.605, 3.743, 20.846], [9.494, 9.232, 17.12], [6.171, 8.877, 20.913], [7.896, 7.4, 20.51], [9.681, 0.131, 24.532], [6.18, 5.379, 24.534], [9.787, 5.977, 17.206], [4.501, 0.537, 18.869], [7.944, 2.246, 20.412], [2.675, 0.129, 24.535], [2.71, 6.493, 19.979], [7.929, 5.058, 22.719], [0.932, 7.78, 22.517], [6.177, 2.572, 24.485], [9.678, 3.943, 23.015], [6.269, 3.68, 20.923], [0.945, 8.789, 18.925], [2.542, 10.288, 16.94], [4.157, 7.64, 16.021], [3.306, 8.944, 12.296], [5.498, 5.974, 13.316], [1.498, 7.928, 15.996], [5.232, 5.888, 17.78], [4.926, 1.631, 12.572], [0.906, 1.559, 16.037], [2.966, 4.51, 17.112], [8.751, 4.493, 15.105], [7.904, 9.065, 14.322], [4.773, 0.239, 15.777]]}, "structure_after_r2SCAN": {"cell_angstrom": [10.5, 10.5, 30.0], "elements": "O Si O O O Si Si Si Si O O Si O O Si O O Si O O O Si O O O O O Si Si Si O O O O O Si O Si O Si O O O Si Si O O O Si Si O O Si O Si O O O O O O Si O O Si O O O O O O Si Hf O O Hf O Hf O Hf O O Hf O Hf O O O O O Hf Hf Hf O O Hf O O O Hf O Hf O Hf O O O O Hf Hf Hf Hf O Hf O O O Hf O O O O O Hf O Hf O O O O Hf O O O O Hf O O O O O Hf O O O O Rb Rb Rb O O Rb Rb Rb Rb Rb", "tags": "000101101000011110101101111000110100010111000001100111101000011001010111222211211122221111112221221122221111221112222112212122111112211121222211111111111111", "positions_angstrom": [[9.705, 2.914, 5.54], [5.353, 4.503, 6.95], [2.316, 9.972, 6.064], [5.973, 3.618, 10.88], [0.91, 6.389, 7.88], [9.457, 5.951, 12.246], [5.749, 6.193, 16.777], [0.956, 6.766, 6.281], [1.958, 6.031, 11.411], [6.154, 0.969, 8.146], [7.594, 1.298, 5.978], [10.492, 2.656, 8.69], [0.578, 3.699, 7.594], [7.34, 8.614, 10.135], [4.733, 2.598, 11.2], [1.698, 7.313, 10.327], [1.649, 0.043, 10.855], [9.18, 1.547, 6.316], [5.413, 10.168, 10.37], [6.654, 5.392, 6.571], [3.482, 3.26, 12.04], [1.159, 0.97, 12.133], [1.204, 1.643, 9.068], [10.294, 0.185, 12.665], [8.956, 6.616, 10.812], [7.245, 6.567, 16.127], [8.907, 6.55, 13.586], [7.882, 5.614, 7.576], [3.874, 9.891, 6.601], [2.011, 6.292, 9.066], [0.558, 5.77, 12.171], [6.434, 6.15, 10.293], [5.508, 2.968, 6.433], [3.827, 2.505, 14.774], [10.183, 0.298, 5.967], [0.75, 9.684, 6.53], [4.953, 0.424, 5.898], [7.724, 7.108, 9.882], [9.308, 1.839, 7.915], [3.661, 2.145, 13.28], [9.717, 0.051, 10.108], [2.145, 5.002, 10.055], [0.666, 5.363, 5.458], [6.073, 1.426, 6.58], [3.725, 6.947, 6.763], [9.153, 5.271, 6.732], [5.13, 4.514, 8.572], [0.634, 2.501, 11.95], [9.707, 3.139, 11.449], [10.303, 4.247, 6.273], [4.221, 5.457, 6.306], [9.928, 3.508, 9.91], [0.738, 0.127, 9.483], [7.722, 10.184, 12.01], [6.296, 4.66, 9.676], [3.804, 10.355, 8.165], [8.629, 1.95, 11.604], [2.442, 7.147, 5.827], [4.506, 8.368, 6.526], [0.769, 9.697, 8.163], [0.193, 8.203, 6.064], [6.485, 9.331, 11.305], [5.858, 8.519, 12.472], [7.91, 7.113, 8.227], [4.909, 0.551, 9.115], [3.101, 6.26, 12.434], [7.689, 4.542, 8.798], [4.295, 1.88, 9.824], [3.37, 6.848, 8.36], [2.409, 1.021, 13.141], [9.008, 4.339, 12.234], [9.059, 0.395, 11.559], [1.544, 5.275, 23.662], [1.536, 1.273, 22.094], [1.544, 3.798, 22.278], [5.042, 0.021, 23.675], [8.472, 7.472, 18.554], [3.072, 9.087, 18.277], [3.294, 4.125, 24.095], [10.156, 3.623, 18.502], [5.349, 2.159, 18.351], [8.403, 4.936, 18.404], [6.791, 2.684, 22.568], [6.794, -1.127, 24.101], [1.54, 0.018, 23.674], [8.54, 9.052, 22.28], [6.792, -0.093, 20.298], [3.279, 2.331, 20.464], [10.259, 7.679, 20.398], [3.174, -0.037, 19.832], [6.782, 3.524, 18.755], [4.915, 1.035, 19.94], [8.542, 5.274, 23.665], [5.038, 6.522, 22.087], [1.542, 9.053, 22.273], [9.082, 6.379, 16.896], [3.291, 1.315, 24.049], [8.537, 1.275, 22.089], [10.26, -0.053, 20.159], [10.274, 8.915, 18.684], [6.794, 6.564, 24.042], [8.541, 0.023, 23.673], [5.043, 9.049, 22.286], [3.292, 2.683, 22.573], [8.482, 2.374, 18.317], [3.41, 7.7, 20.398], [1.303, -0.318, 18.262], [6.598, 5.092, 20.114], [6.792, 7.936, 22.57], [10.291, 7.939, 22.559], [6.824, 8.953, 18.946], [1.522, 1.204, 19.867], [8.465, -0.476, 18.368], [5.042, 5.269, 23.67], [3.286, 6.567, 24.04], [10.284, 1.319, 24.051], [8.538, 6.524, 22.08], [1.696, 6.38, 19.993], [1.214, 2.43, 18.252], [10.293, 4.13, 24.092], [5.041, 3.798, 22.279], [10.52, 5.209, 19.74], [10.292, 6.57, 24.03], [4.939, 6.288, 20.01], [5.038, 1.271, 22.09], [3.29, 7.935, 22.565], [5.541, 7.135, 18.176], [10.176, 2.51, 20.389], [10.039, 8.061, 16.678], [6.791, 7.629, 20.477], [8.49, 6.171, 20.057], [10.293, -1.125, 24.09], [6.792, 4.123, 24.093], [10.291, 4.757, 16.722], [5.122, -0.686, 18.445], [8.552, 1.021, 19.968], [3.287, -1.127, 24.094], [3.305, 5.28, 19.528], [8.541, 3.802, 22.277], [1.544, 6.524, 22.076], [6.789, 1.316, 24.044], [10.29, 2.686, 22.574], [6.861, 2.432, 20.474], [1.586, 7.589, 18.43], [3.182, 9.394, 16.426], [4.564, 6.332, 15.758], [3.324, 8.896, 12.318], [5.57, 5.914, 13.203], [1.997, 6.959, 15.274], [5.914, 4.652, 17.305], [5.028, 1.553, 12.464], [1.352, 0.847, 15.872], [3.265, 3.906, 17.119], [7.964, 3.88, 14.82], [8.03, 8.822, 14.488], [5.293, 0.492, 15.955]]}, "run_times": ["melt and quench of 2 cells with the learned potential PET-MAD, 64 runs (156 atoms): 2,021 to 5,232 s each on 4 vCPUs (AMD EPYC, Intel Xeon).", "r²SCAN relaxation, 121 runs (156 atoms): 140 to 1,164 s each on 16 vCPUs (AMD EPYC, Intel Xeon).", "HSE06 single point, 4 runs (156 atoms): 389 to 1,005 s each on 16 vCPUs (AMD EPYC, Intel Xeon)."]}